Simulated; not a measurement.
{"formula": "Cs4Cu3F10", "space_group": "C2", "property": "piezoelectric response", "method": {"name": "r²SCAN, from the Berry phases and stresses of strained cells, the Born charges and the vibrations at Γ, at 0 K, with those charges from Berry phases, and with the electronic permittivity in HSE06, in its magnetic order and averaged over that order's domains", "program": "dft", "known_error": "In our tests of r²SCAN on three crystals like wurtzite, d₃₃ was 2 to 20% from the measured one, and a soft crystal's coefficients, or those whose electrons' and atoms' parts largely cancel, can be much further off; none of those tests was on a magnet."}, "notes": ["Perturbation theory here doesn't take r²SCAN with spin, so the electronic permittivity, on which k² and g rest in part, is HSE06's. In our tests HSE06's electronic permittivity was 5% below the measured one in MnO, and 7 to 25% below PBEsol+U's in four oxides.", "The coefficients are the independent ones of one structural domain, in Voigt's notation, with x along a and y in the plane of a and b. e is for a held strain, and d for a free crystal. Both change sign in the inverted crystal.", "The remaining notes are on the crystal's structure and ground state.", "r²SCAN can choose the wrong magnetic order, or give one to a crystal that really has none."], "caution": "Some of these results are doubtful; see the notes after them.", "values": {"largest_longitudinal_e_C_per_m2": 0.06, "largest_longitudinal_d_pC_per_N": 1.7, "largest_shear_d_pC_per_N": 4.7, "size_of_hydrostatic_d_pC_per_N": 0.6, "largest_longitudinal_g_mV_m_per_N": 31.3, "largest_thickness_coupling_k2_percent": 0.1, "largest_shear_thickness_coupling_k2_percent": 0.3, "largest_clamped_film_e31f_C_per_m2": 0.08, "largest_harvesting_figure_GPa": 0.1, "e_C_per_m2": {"e14": -0.01, "e16": -0.01, "e21": -0.05, "e22": -0.06, "e23": 0.05, "e25": 0.03, "e34": 0.0, "e36": 0.06}, "d_pC_per_N": {"d14": -0.9, "d16": -0.9, "d21": -1.5, "d22": -1.4, "d23": 2.3, "d25": 0.8, "d34": -0.9, "d36": 4.7}, "elastic_constants_GPa": {"C11": 52.5, "C12": 22.4, "C13": 25.5, "C22": 52.8, "C23": 20.9, "C33": 47.1, "C44": 13.2, "C55": 18.1, "C66": 12.1, "C15": 0.7, "C25": 2.5, "C35": 7.5, "C46": 1.6}}, "structure": {"cell": {"a": 14.046, "b": 6.253, "c": 7.945, "beta": 116.68}, "sites": [["Cs", "4c", 0.0363, 0, 0.2893], ["Cs", "4c", 0.1874, 0.5049, 0.7834], ["Cu", "2a", 0, 0.4775, 0], ["Cu", "4c", 0.1956, 0.5057, 0.312], ["F", "4c", 0.0637, 0.4999, 0.3282], ["F", "4c", 0.1059, 0.2668, 0.047], ["F", "4c", 0.1129, 0.6893, 0.0776], ["F", "4c", 0.1815, 0.0107, 0.7247], ["F", "4c", 0.2491, 0.7821, 0.5043]], "relaxed_in": "r²SCAN", "starting_structure": "a measured one from the Crystallography Open Database"}, "ground_state": {"method": "r²SCAN", "program": "dft", "energy_above_hull_meV_per_atom": 3, "magnetic_order": "ferromagnetic", "kind_of_order_is_decided_in_this_method": false}, "notes_on_the_results": {"notes": ["Those differ slightly, which adds to the error of any difference between the runs, and can by itself fail a check.", "The longitudinal e is largest in size along (x, y, z) = (−0.46, 0.86, 0.22), at −0.06 C/m². Of that, +0.02 comes from the electrons with the atoms held, and −0.08 from the atoms' shifts, to which the vibration at 461 cm⁻¹ (79% F and 21% Cu, by kinetic energy) gives −0.06.", "A plate's most nearly longitudinal thickness vibration has a coupling k² of up to 0.1%, with the plate's normal along (x, y, z) = (−0.55, 0.79, 0.28). Along it, the static permittivity with the cell held is 6.3, and the stiffness against stretching is 48 GPa. A shear thickness vibration's k² is up to 0.3%, with the normal along (x, y, z) = (−0.12, 0.78, 0.61). Its motion is along (x, y, z) = (0.82, −0.31, 0.49), with an e of 0.06 C/m² in size and a stiffness at zero field of 15.7 GPa. The static permittivity along that normal is 7.2.", "In a film that its substrate holds in the plane, the transverse coefficient e₃₁,f, which is the charge on its faces for a stretch in the plane, is up to 0.08 C/m² in size, with the film's normal along b. With that normal, e₃₁,f is +0.08 C/m² for a stretch along (x, y, z) = (0.27, 0.00, 0.96), against −0.03 for one across that. Of the +0.08, −0.02 comes from the electrons with the atoms held, and +0.10 from the atoms' shifts. The harvesting figure e₃₁,f²/ε is up to 0.10 GPa, with the normal along b, where the film's relative permittivity is 6.5.", "In size, the largest longitudinal d is 1.7 pC/N, along (x, y, z) = (−0.59, 0.76, 0.28). The largest voltage coefficient g of a plate with electrodes on its faces, which is d over the free crystal's permittivity, both along its normal, is 31.3 mV m/N, along (x, y, z) = (−0.63, 0.73, 0.27). The largest shear coefficient of any cut is 4.7 pC/N in size, with the field along (x, y, z) = (0.01, 0.00, 1.00), and the shear in the plane normal to the field. The hydrostatic coefficient, which is the polarisation that an equal pressure on all sides gives, is 0.6 pC/N in size. For a field along the polar axis, in whichever sense gives the larger result, the least of the three principal strain coefficients is −1.5 pC/N.", "No total e here reaches 0.1 C/m², and two programs' values can differ by 0.02 C/m², so e and the figures that follow from it are rough.", "For comparison, the crystal was relaxed again and calculated wholly in PBEsol, with a U of 7 eV on Cu. Its volume there is 1.6% smaller. Its gap on the k-mesh is then 3.12 eV. That gives a largest longitudinal e of 0.10 C/m² and d of 2.2 pC/N. That relaxation, and any run in PBEsol with phonons or Berry phases, count in this record's times, but not in its values.", "The remaining notes are on the crystal's structure and ground state.", "The crystal's relaxation began in space group P-1 with 17 atoms in the primitive cell, and didn't keep that symmetry.", "The magnetic order is undecided, since an order that lay near or below parallel spins in rougher runs has no final run on this structure.", "Without a U, the gap in r²SCAN of a compound with moments on an open d shell can be several times too narrow."]}, "run_times": {"this_property": ["r²SCAN finite-difference Γ-point phonons with their ground state (17 atoms, 80 k-points, spin-polarised): 19 min on 16 vCPUs (AMD EPYC).", "r²SCAN single point with Berry-phase polarisation, 116 runs (17 atoms, 150 k-points, spin-polarised): 26 to 74 s each on 16 vCPUs, summing to 80 min.", "HSE06 single point (17 atoms, 36 k-points, spin-polarised): 81 s on 16 vCPUs (AMD EPYC).", "HSE06 DFPT permittivity and Born charges with their ground state (17 atoms, 36 k-points, further k-points of its own for the field's response, spin-polarised): 8.6 min on 32 vCPUs (AMD EPYC).", "PBEsol+U single point, 4 runs (17 atoms, spin-polarised): from 22 s (3×3×3 k-mesh, light settings) to 29 s (36 k-points) on 4 vCPUs (AMD EPYC), summing to 1.7 min.", "PBEsol+U search for the lowest filling of the orbitals, 2 runs (17 atoms, 8 k-points, spin-polarised, light settings): 13 to 20 s each on 4 vCPUs (AMD EPYC).", "PBEsol+U relaxation, 2 runs (17 atoms, spin-polarised): 31 s (36 k-points, 8 steps) and 43 s (144 k-points, 2 steps) on 16 vCPUs (AMD EPYC).", "PBEsol+U single point with band energies, 2 runs (17 atoms, 144 k-points, spin-polarised): 39 s (bands at 14 k-points) and 51 s (bands at 100 k-points) on 16 vCPUs (AMD EPYC).", "PBEsol+U DFPT Γ-point phonons, permittivity and Born charges with their ground state (17 atoms, 36 k-points, spin-polarised): 38 min on 16 vCPUs (AMD EPYC).", "PBEsol+U single point with Berry-phase polarisation, 3 runs (17 atoms, 4×4×4 k-mesh, spin-polarised): 72 to 85 s each on 16 vCPUs (AMD EPYC), summing to 3.9 min.", "PBEsol+U single point with Berry-phase polarisation (17 atoms, 4×4×4 k-mesh, spin-polarised): 3.3 min on 4 vCPUs (AMD EPYC).", "PBEsol+U single point with Berry-phase polarisation, 9 runs (17 atoms, 4×4×4 k-mesh, spin-polarised): 21 to 27 s each on 16 vCPUs (AMD EPYC), summing to 3.4 min.", "Together these used 45 vCPU-hours."]}}